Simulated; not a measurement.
{"formula": "SrCa3Mg3", "space_group": "Cmmm", "property": "orbital make-up of the electronic states", "method": {"name": "r²SCAN, with Löwdin's projections of the states", "program": "our DFT code", "known_error": "In our tests on 61 crystals, our DFT code and VASP agreed within 0.05 eV on a centre and 1 point on a share nine times in ten, but another choice of orbitals often changes a share by 10 to 60% of itself, and typically moves a centre by 0.1 eV, or by 0.3 for an early metal's d and 0.7 for a metal's p."}, "notes": ["Our DFT code projects the states on free atoms' orbitals, made orthogonal by Löwdin's method, and our own script averages over energy, so counts and shares are approximate.", "Densities of states are of both spins, and are converged to about 5%, except beside narrow peaks and in dips. Those at the Fermi level are averaged over about 0.1 eV, so beside a steep edge they take in its tail.", "The empty d shells of Sr and Ca are projected on for the shares, and not for the counts.", "The d shells of Sr and Ca are wide enough to take in part of the neighbours' states, so their weight at the Fermi level can be too high."], "caution": "Some of these results are doubtful; see the notes after them.", "values": {"states_at_the_fermi_level_per_eV_per_atom": 0.73, "mean_states_per_eV_per_atom_in_ranges_from_the_fermi_level": {"−1.5 to 0 eV": 0.65, "−0.3 to 0 eV": 0.9, "0 to 0.3 eV": 0.67, "0 to 1.5 eV": 0.83}, "shares_at_the_fermi_level_percent": {"Ca 3d": 42, "Sr 4d": 18, "the rest": 40}, "states_at_the_fermi_level_per_eV_per_atom_of_its_element": {"Sr 4d": 0.93, "Ca 3d": 0.71}}, "structure": {"cell": {"a": 10.756, "b": 11.875, "c": 7.917}, "sites": [["Sr", "4g", 0.2871, 0, 0], ["Ca", "4h", 0.2755, 0, 0.5], ["Ca", "4i", 0, 0.2194, 0], ["Ca", "4j", 0, 0.2395, 0.5], ["Mg", "4k", 0, 0, 0.2706], ["Mg", "8m", 0.25, 0.25, 0.2566]], "relaxed_in": "r²SCAN", "starting_structure": "a calculated one from the Alexandria database"}, "ground_state": {"method": "r²SCAN", "program": "our DFT code", "energy_above_hull_meV_per_atom": 96, "magnetic_order": "none"}, "notes_on_the_results": {"notes": ["This analysis names no shell of its elements.", "Within 1.5 eV of the Fermi level the density of states, per eV and atom and averaged over about 0.1 eV, is highest (1.03) at +1.45 eV. Within 1.5 eV of the Fermi level it is lowest (0.38) at the lower end of that range.", "The rest of the states lies in shells that aren't named, such as most elements' outer s, or in no orbital, as between the atoms. At the Fermi level it is so large that the named shells are a poor description. Most metals' empty p shells aren't projected on, so their neighbours' counts and shares take in part of that weight."]}, "run_times": {"this_property": ["Our DFT code, r²SCAN single point with density of states (14 atoms, 5×5×5 k-mesh, 9×9×9 k-mesh for the density of states): 44 s on 16 vCPUs (AMD EPYC)."]}}